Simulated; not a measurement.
{"formula": "Cs2BiTe3", "space_group": "Cmcm", "property": "plasma frequency and Fermi velocity", "method": {"name": "r²SCAN+rVV10", "program": "The DFT code and BoltzTraP2 26.3.1", "known_error": "In our tests on 28 metals, its plasma frequencies missed the measured ones by 13% in the median and were mostly too high, most of all in the magnets Fe and FeSn, at 1.7 and 2.6 times the measured."}, "notes": ["BoltzTraP2 interpolated the bands from 1215 irreducible k-points. The sums over the Fermi surface are at 300 K, without spin–orbit coupling. The plasma frequency is Drude's, unscreened. All electrons are taken to have one mean free path λ, which isn't calculated. Correlations that make electrons heavier are left out."], "caution": "Some of these results are doubtful; see the notes after them.", "structure": {"cell": {"a": 14.965, "b": 10.821, "c": 6.788}, "sites": [["Cs", "8g", 0.1421, 0.1711, 0.25], ["Bi", "4c", 0, 0.6023, 0.25], ["Te", "4c", 0, 0.8654, 0.25], ["Te", "8e", 0.3389, 0, 0]], "relaxed_in": "r²SCAN+rVV10", "starting_structure": "a calculated one from the Alexandria database"}, "values": {"plasma_frequency_eV": 2.55, "rms_fermi_velocity_1e5_m_per_s": 9.9, "resistivity_times_mean_free_path_1e-16_ohm_m2": 78.1, "lowest_plasma_frequency_eV": 0.12, "highest_plasma_frequency_eV": 4.4, "resistivity_times_mean_free_path_along_best_axis_1e-16_ohm_m2": 26.2, "resistivity_times_mean_free_path_along_worst_axis_1e-16_ohm_m2": null}, "ground_state": {"method": "r²SCAN+rVV10", "program": "dft", "energy_above_hull_meV_per_atom": 89, "magnetic_order": "none"}, "notes_on_the_results": {"notes": ["The plasma frequency is 4.40 eV along c, 0.28 along b and 0.12 along a, with a root mean square of 2.55. On their own k-mesh, these sums have 0.12 states per eV and atom at the Fermi level.", "The resistivity times λ is 26.2 × 10⁻¹⁶ Ω m² along c, 4700 along b and 25000 along a, with a harmonic mean of 78.1. A product of over 999 isn't given as a value, since it is only rough, and the k-mesh's noise can make it far too low.", "A plasma frequency under 0.2 eV may be mostly the k-mesh's noise.", "Its free electrons move almost only along one direction. Such a metal often opens a gap by a Peierls distortion, which needs a larger cell or less symmetry than the relaxation allows.", "The remaining notes are on the crystal's structure and ground state.", "Learned potentials relaxed some other structures of this formula and put them higher, and DFT didn't calculate them, so one may still be lower."]}, "run_times": {"this_property": ["r²SCAN+rVV10 single point with band energies, 9 runs (12 atoms, 90 k-points): from 19 s (bands at 36 k-points) to 1.8 min (bands at 1,215 k-points) on 16 vCPUs (Intel Xeon), summing to 7.6 min.", "BoltzTraP2, band interpolation and Boltzmann transport, 5 runs (12 atoms, 2 bands): from 3 s (36 irreducible k-points) to 7 s (1,215 irreducible k-points) on 4 vCPUs (AMD EPYC), summing to 20 s.", "Together these used 2.1 vCPU-hours."]}}